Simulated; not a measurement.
{"formula": "Ti10Sn6B", "space_group": "P-31m", "property": "electric field gradients and quadrupole couplings", "method": {"name": "r²SCAN", "program": "dft", "known_error": "In our tests on 74 crystals, none a known magnet or with a U, 83 quadrupole couplings lay typically 10% from the measured ones, but small ones can be far off, and in four salts with nearly degenerate d orbitals Fe's Mössbauer splittings were mostly 1.6 to 3 times too large."}, "notes": ["The gradients are for atoms at rest. Vzz is the tensor's principal value of largest size. A coupling is the size of eQVzz/h, for the isotope's tabulated quadrupole moment Q (Stone, IAEA, INDC(NDS)-0833, 2021). A site's number counts its element's sites in the structure's order.", "Spin–orbit coupling is left out, which can move the gradients at and beside Sn. In our tests it moved some heavy elements' by next to nothing, and Bi's in Bi₂Se₃ by over half.", "The gradients are those of the magnetic state, whose order, uneven filling of the orbitals or slight distortion can give a site a gradient or an asymmetry that the structure's symmetry forbids. Where it makes a site's atoms differ, the largest is given. An NQR line leaves out the hyperfine field of that order, which would split it."], "caution": "Some of these results are doubtful; see the notes after them.", "values": {"sites": {"Ti1": {"Vzz_1e21_V_per_m2": -3.0, "asymmetry": 0.0, "isotope": "49Ti", "quadrupole_coupling_size_MHz": 17.9, "highest_NQR_line_MHz": 3.84}, "Ti2": {"Vzz_1e21_V_per_m2": -4.13, "asymmetry": 0.0, "isotope": "49Ti", "quadrupole_coupling_size_MHz": 24.6, "highest_NQR_line_MHz": 5.28}, "Ti3": {"Vzz_1e21_V_per_m2": -2.47, "asymmetry": 0.98, "isotope": "49Ti", "quadrupole_coupling_size_MHz": 14.8, "highest_NQR_line_MHz": 2.84}, "Sn": {"Vzz_1e21_V_per_m2": -13.4, "asymmetry": 0.93}, "B": {"Vzz_1e21_V_per_m2": -0.27, "asymmetry": 0.0, "Vzz_axis": "along c", "isotope": "11B", "quadrupole_coupling_size_MHz": 0.269, "highest_NQR_line_MHz": 0.135}}}, "structure": {"cell": {"a": 8.039, "c": 5.466}, "sites": [["Ti", "2c", "1/3", "2/3", 0], ["Ti", "2d", "1/3", "2/3", 0.5], ["Ti", "6k", 0.2316, 0, 0.2392], ["Sn", "6k", 0.3965, 0, 0.7478], ["B", "1a", 0, 0, 0]], "relaxed_in": "r²SCAN", "starting_structure": "a guess, made by putting other elements into another crystal's structure, and relaxing or resizing it with learned potentials"}, "ground_state": {"method": "r²SCAN", "program": "dft", "energy_above_hull_meV_per_atom": 0, "magnetic_order": "antiferromagnetic"}, "notes_on_the_results": {"notes": ["By Löwdin's projections, B's p orbital along the axis of Vzz holds 1.00 electrons, and the two across it 0.92 each on average. These counts move charge from anions to cations, so they compare only between sites with like neighbours, and to about 0.03 electron. In our tests an imbalance of under 0.2 electron followed the gradient poorly.", "At Ti1, Ti2, Ti3 and Sn, a coarser mesh of k-points may change the gradient by up to a quarter, or by 0.04 × 10²¹ V/m² where it is small.", "Where the asymmetry is near 1, Vzz's sign and axis say little.", "The remaining notes are on the crystal's structure and ground state.", "Only some starts reach its moments, and DFT often gives such a metal moments that the real one lacks, so this one's may not be real."]}, "run_times": {"this_property": ["r²SCAN single point with electric field gradients, 2 runs (34 atoms, spin-polarised): 65 s (81 k-points) and 1.9 min (245 k-points) on 16 vCPUs (AMD EPYC).", "r²SCAN single point (34 atoms, 180 k-points, spin-polarised): 2.4 min on 16 vCPUs (AMD EPYC).", "Together these used 86 vCPU-minutes."]}}